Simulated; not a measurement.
{"formula": "Au5InSb", "space_group": "P4/mmm", "property": "Mössbauer parameters", "of": {"nucleus": "197Au"}, "method": {"name": "r²SCAN", "program": "dft", "known_error": "Those of linear gold(I) were 11 to 38% too small, and those of square-planar gold(III) up to 1.9 mm/s off, most of all where the measured one is near zero."}, "notes": ["Spin–orbit coupling is left out, which can move the gradients at and beside Au, In and Sb. In our tests it moved some heavy elements' by next to nothing, and Bi's in Bi₂Se₃ by over half."], "structure": {"cell": {"a": 4.138, "c": 8.304}, "sites": [["Au", "1a", 0, 0, 0], ["Au", "4i", 0, 0.5, 0.2573], ["In", "1c", 0.5, 0.5, 0], ["Sb", "1b", 0, 0, 0.5]], "relaxed_in": "r²SCAN", "starting_structure": "a calculated one from the Alexandria database"}, "values": {"sites": {"Au1": {"isomer_shift_mm_per_s": null, "quadrupole_splitting_mm_per_s": -0.71, "Vzz_1e21_V_per_m2": -6.68, "asymmetry": 0, "Vzz_axis": "along c"}, "Au2": {"isomer_shift_mm_per_s": null, "quadrupole_splitting_mm_per_s": 0.63, "Vzz_1e21_V_per_m2": 5.71, "asymmetry": 0.44, "Vzz_axis": "along c"}}}, "ground_state": {"method": "r²SCAN", "program": "dft", "energy_above_hull_meV_per_atom": 70, "magnetic_order": "none"}, "notes_on_the_results": {"notes": ["The parameters are for atoms at rest. Velocities are for the γ ray of 77.3 keV. The splitting has the sign of eQVzz, for the ground level's tabulated quadrupole moment Q of +547 mb (Stone, IAEA, INDC(NDS)-0833, 2021). A site's number counts its element's sites in the structure's order.", "At Au1 the isomer shift comes out as +0.57 mm/s.", "At Au2 the isomer shift comes out as +0.87 mm/s.", "By Löwdin's projections in the DFT code, Au1's d orbitals hold 9.72 electrons, and dxy + dx²−y² − (dxz + dyz)/2 − dz² is −0.04, with z along the axis of Vzz; Au2's d orbitals hold 9.71 electrons, and dxy + dx²−y² − (dxz + dyz)/2 − dz² is +0.02, with z along the axis of Vzz. These counts move charge from anions to cations, so they compare only between sites with like neighbours, and to about 0.03 electron. A positive imbalance makes Vzz more positive, but uneven p orbitals, which aren't counted, often outweigh it.", "The isomer shift is against a source in Pt, from the density at the nucleus by a straight line that is fitted to the measured shifts of 12 sites. It misses those by nearly a fifth of their range, so the shift isn't given as a value."]}, "run_times": {"this_property": ["r²SCAN single point with electric field gradients (7 atoms, 2,744 k-points): 82 s on 4 vCPUs (Intel Xeon).", "r²SCAN single point with electric field gradients on a coarser k-mesh as a check (7 atoms, 1,280 k-points): 39 s on 4 vCPUs (Intel Xeon).", "r²SCAN single point (7 atoms, 576 k-points): 19 s on 4 vCPUs (AMD EPYC).", "Together these used 9.3 vCPU-minutes."]}}